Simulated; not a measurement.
{"formula": "AgMg2GaS4", "space_group": "I-42m", "property": "point defect", "of": {"defect": "F on S's site"}, "method": {"name": "r²SCAN supercell at one k-point, searched from several starting structures in PBEsol, corrected for its size, and set against HSE06's band edges", "program": "VASP 6.6.1, with our DFT code for the band edges and the permittivity, and pydefect 0.10.1 for the correction", "known_error": "Twenty donors' levels were 0.15 eV from measured ones on average, but the seven deeper than 0.1 eV were 0.4 off and the worst 1.4; formation energies were 0.5 eV off for Schottky and Frenkel pairs, nearly all in halides, and a like calculation of neutral oxygen vacancies was 0.8 eV off."}, "notes": ["Charges from +1 to −1 were calculated, in a supercell of 48 atoms whose images lie 10.5 Å apart. There, at one mean-value k-point, away from Γ, VASP relaxed twelve defect structures with PBEsol, and then, with r²SCAN, the best at each charge that the defect held. A relaxation stops, often at its first step in the second functional, once it is predicted to gain under 4 meV more in the first or 8 meV in the second, and that gain is counted. One that runs out of steps may have up to 50 meV left. The size correction (after Kumagai and Oba) uses a static permittivity of 7.3.", "F₂ is taken as no richer than at 1000 K and 1 bar, and all else is at 0 K.", "The remaining notes are on the crystal's structure and ground state.", "r²SCAN puts Cu's and Ag's filled d levels too high, so such a compound's gap is typically 0.6 to 1.1 eV too narrow, and can close."], "caution": "Some of these results are doubtful; see the notes after them.", "values": {"host_band_gap_eV": 3.27, "stable_charges": [1, -1], "transition_levels": [{"charges": "+1/-1", "above_valence_band_eV": 2.1, "below_conduction_band_eV": 1.17}], "formation_energy_with_fermi_level_at_valence_band_top_eV": {"+1": 0.07, "0": 2.28, "-1": 4.27}, "formation_energy_with_fermi_level_in_mid_gap_eV": 1.7, "growth_for_these_energies": {"favours_the_defect": "most", "chemical_potentials_from_elements_at_0_K_eV": {"F": -4.5, "S": -0.84}, "in_equilibrium_with": ["the phases into which the crystal would decompose, in its place", "elemental Ag", "solid MgS from the Materials Project", "solid AgGaS₂ from the Materials Project", "solid MgF₂ from the Materials Project", "solid MgGa₂S₄ from the Materials Project"]}, "capture_of_a_carrier": {"charge_before": -1, "captures": "hole", "zero_phonon_line_eV": 1.99, "relaxation_energy_eV": 0.78, "mean_phonon_energy_meV": 24, "huang_rhys_factor": null, "classical_barrier_to_nonradiative_capture_eV": 0.47, "emission_peak_if_radiative_eV": 1.21, "emission_width_at_300_K_eV": 0.49}}, "structure": {"cell": {"a": 5.737, "c": 10.749}, "sites": [["Ag", "2a", 0, 0, 0], ["Mg", "4d", 0, 0.5, 0.25], ["Ga", "2b", 0, 0, 0.5], ["S", "8i", 0.2285, 0.2285, 0.3763]], "relaxed_in": "r²SCAN", "starting_structure": "a calculated one from the Alexandria database"}, "ground_state": {"method": "r²SCAN", "program": "our DFT code", "energy_above_hull_meV_per_atom": 12, "magnetic_order": "none"}, "notes_on_the_results": {"notes": ["Aligned by the mean electrostatic potential, HSE06's valence-band top lies 0.54 eV below r²SCAN's, and its conduction-band bottom 0.13 eV above r²SCAN's, whose gap is 2.60 eV with the supercell's settings. Unless it is said below, a deep level stays put while those edges move, so its depth changes by that edge's shift.", "The level (+1/−1) takes more than one electron at once (negative U), and there the charge 0 lies 0.11 eV higher.", "At a charge of +1, it has 2 Mg at 1.93 Å, where S had 1 Ga at 2.28 Å, 2 Mg at 2.45 Å and 1 Ag at 2.57 Å (of which 1 Ag is now 3.62 Å away and 1 Ga is now 3.29 Å away), and lies 0.7 Å off the site. At a charge of −1, it has 2 Mg at 1.88 Å, where S had 1 Ga at 2.28 Å, 2 Mg at 2.45 Å and 1 Ag at 2.57 Å (of which 1 Ag is now 3.10 Å away and 1 Ga is now 3.17 Å away), and lies 1.5 Å off the site, and one Ag atom has moved 1.0 Å towards the defect's site.", "These energies put the crystal 12 meV per atom above its competing phases of other formulas, which is within the functional's error, so it is taken as level with them, which narrows the chemical potentials' range or fixes them.", "At a charge of −1 the defect can capture a hole from the valence-band top, which frees 1.99 eV. The atoms then move, by 15.6 amu^½ Å in mass-weighted distance, and give 0.78 eV to phonons, so the emission peaks at 1.21 eV. Of that relaxation, 0.13 eV is the correction for the cell's size, mostly for the ions' polarisation beyond it. The motion and its forces are only those within the cell. By the forces that set off that motion, the phonons' mean energy is 24 meV, and so the Huang–Rhys factor is 32. That makes the band 0.32 eV wide at half its height in the cold, and 0.49 eV at 300 K. The two states' parabolas cross 0.47 eV up, which is the classical barrier to capture without light. Any error in HSE06's gap passes into these energies. This capture is at the level (0/−1), 1.99 eV above the valence-band top and 1.28 eV below the conduction-band bottom. That isn't among the levels above, since the state at a charge of 0 misses being stable by 0.11 eV where it comes nearest. In that state, with one unpaired electron and 51% of the atoms' spin on one Ga, it has 2 Mg at 1.91 Å, where S had 1 Ga at 2.28 Å, 2 Mg at 2.45 Å and 1 Ag at 2.57 Å (of which 1 Ag is now 3.64 Å away and 1 Ga is now 3.00 Å away), and lies 1.0 Å off the site. Stiff modes rule the phonons' mean energy, and far softer ones the atoms' motion, so that Huang–Rhys factor can't be trusted. The hole is taken from its band's edge, though by this method it first traps itself in this crystal, by perhaps 0.17 eV, which would lower the zero-phonon line by as much. In our tests in GaN, this method's emission peaks were 0.15 to 0.9 eV too low.", "Only the nearest neighbours are listed, so longer bonds may be left out. HSE06 often makes so wide a gap too narrow, by a few tenths of an eV or, in the widest, by over 2 eV, so levels may lie further from one edge or both than is given, and one just inside the true gap may be missed. The edges' error also passes into the formation energies of charged states, and of those with a shallow or localised carrier."]}, "run_times": {"this_property": ["Our DFT code, r²SCAN single point (8 atoms, 75 k-points): 8 s on 4 vCPUs (Intel Xeon Platinum 8488C).", "Our DFT code, HSE06 single point with band energies (8 atoms, 75 k-points, bands at 1 k-point): 30 s on 16 vCPUs (AMD EPYC).", "Our DFT code, r²SCAN single point with band energies (8 atoms, 5×5×5 k-mesh, bands at 4 k-points): 5 s on 4 vCPUs (Intel Xeon 6975P-C).", "Our DFT code, r²SCAN DFPT Γ-point phonons, permittivity and Born charges with their ground state (8 atoms, 5×5×5 k-mesh, further k-points of its own for the field's response): 43 s on 4 vCPUs (AMD EPYC 9R45).", "pydefect, finite-size charge corrections, 12 runs: 2 to 4 s each on 4 vCPUs, summing to 30 s.", "Its runs, timed or not, include those on the perfect crystal, and any on an element, but not those behind its hull of competing phases."]}}